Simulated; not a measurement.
{"formula": "Hg2Cd2ZnTe5", "space_group": "I-4m2", "property": "infrared spectrum", "method": {"name": "r²SCAN+rVV10, from the harmonic vibrations at Γ and the Born charges, with the response to a field in r²SCAN", "program": "dft", "known_error": "In our tests of r²SCAN on 200 measured infrared and Raman lines of 41 crystals, half of the frequencies were within 1.6% and nine in ten within 7%, soft ones worst, but no intensity was compared with a measurement."}, "notes": ["By symmetry, the optical modes are 4A1, seen in Raman spectra alone; and 5B2 + 9E, seen in both Raman and infrared spectra.", "Only a few kinds of bond are examined in naming a mode's motion, so it may also stretch others.", "The lines are at their harmonic, transverse frequencies. Stability away from Γ wasn't calculated. Intensities are areas, averaged over directions and for a mole of the formula as it's written. A relative one has the largest as 100, and is null where symmetry forbids the line. Brackets give the direction of the field that is absorbed. Only the main shares of the kinetic energy are given.", "The remaining notes are on the crystal's structure and ground state.", "The ground state's two gaps alone don't show whether spin–orbit coupling has inverted the bands.", "With spin–orbit coupling a gap in r²SCAN+rVV10 is usually too narrow, unless the bands are inverted, so it needn't be nearer the real one than the gap without."], "caution": "Some of these results are doubtful; see the notes after them.", "structure": {"cell": {"a": 4.536, "c": 32.356}, "sites": [["Hg", "4e", 0, 0, 0.1985], ["Cd", "4e", 0, 0, 0.4046], ["Zn", "2a", 0, 0, 0], ["Te", "2c", 0, 0.5, 0.25], ["Te", "4f", 0, 0.5, 0.0438], ["Te", "4f", 0, 0.5, 0.6467]], "relaxed_in": "r²SCAN+rVV10", "starting_structure": "a calculated one, made by putting other elements into a structure from the Materials Project or the Crystallography Open Database and relaxing it with the learned potential PET-OMat"}, "values": {"infrared_active_lines": 14, "strongest_line_cm-1": 115, "its_intensity_km_per_mol": 459, "total_intensity_km_per_mol": 1422, "highest_polar_longitudinal_frequency_cm-1": 181, "lines": [{"frequency_cm-1": 14, "symmetry": "E (⊥ c)", "relative_intensity": 0, "raman_active": true, "kinetic_energy": "Hg 75%, Te 23%"}, {"frequency_cm-1": 22, "symmetry": "E (⊥ c)", "relative_intensity": 1, "raman_active": true, "kinetic_energy": "Hg 39%, Te 36%, Cd 21%"}, {"frequency_cm-1": 31, "symmetry": "E (⊥ c)", "relative_intensity": 0, "raman_active": true, "kinetic_energy": "Cd 48%, Te 47%"}, {"frequency_cm-1": 44, "symmetry": "E (⊥ c)", "relative_intensity": 0, "raman_active": true, "kinetic_energy": "Te 49%, Zn 28%, Cd 23%"}, {"frequency_cm-1": 58, "symmetry": "A1", "relative_intensity": null, "raman_active": true, "kinetic_energy": "Te 42%, Hg 33%, Cd 25%"}, {"frequency_cm-1": 58, "symmetry": "B2 (∥ c)", "relative_intensity": 0, "raman_active": true, "kinetic_energy": "Te 47%, Hg 35%"}, {"frequency_cm-1": 96, "symmetry": "A1", "relative_intensity": null, "raman_active": true, "kinetic_energy": "Hg 54%, Cd 23%, Te 23%"}, {"frequency_cm-1": 115, "symmetry": "E (⊥ c)", "relative_intensity": 100, "raman_active": true, "kinetic_energy": "Te 68%, Hg 31%"}, {"frequency_cm-1": 116, "symmetry": "B2 (∥ c)", "relative_intensity": 1, "raman_active": true, "kinetic_energy": "Te 62%, Cd 18%"}, {"frequency_cm-1": 128, "symmetry": "E (⊥ c)", "relative_intensity": 0, "raman_active": true, "kinetic_energy": "Te 75%, Hg 23%"}, {"frequency_cm-1": 128, "symmetry": "B2 (∥ c)", "relative_intensity": 60, "raman_active": true, "kinetic_energy": "Te 65%, Hg 25%"}, {"frequency_cm-1": 135, "symmetry": "A1", "relative_intensity": null, "raman_active": true, "kinetic_energy": "Te 88%"}, {"frequency_cm-1": 147, "symmetry": "E (⊥ c)", "relative_intensity": 15, "raman_active": true, "kinetic_energy": "Te 58%, Cd 41%", "motion": "stretches Cd–Te"}, {"frequency_cm-1": 148, "symmetry": "B2 (∥ c)", "relative_intensity": 21, "raman_active": true, "kinetic_energy": "Te 49%, Cd 48%", "motion": "stretches Cd–Te"}, {"frequency_cm-1": 148, "symmetry": "E (⊥ c)", "relative_intensity": 48, "raman_active": true, "kinetic_energy": "Te 55%, Cd 44%", "motion": "stretches Cd–Te"}, {"frequency_cm-1": 162, "symmetry": "A1", "relative_intensity": null, "raman_active": true, "kinetic_energy": "Cd 51%, Te 47%", "motion": "stretches Cd–Te"}, {"frequency_cm-1": 162, "symmetry": "E (⊥ c)", "relative_intensity": 44, "raman_active": true, "kinetic_energy": "Zn 58%, Te 42%", "motion": "stretches Zn–Te"}, {"frequency_cm-1": 175, "symmetry": "B2 (∥ c)", "relative_intensity": 17, "raman_active": true, "kinetic_energy": "Zn 70%, Te 28%", "motion": "stretches Zn–Te"}]}, "ground_state": {"method": "r²SCAN+rVV10", "program": "dft", "energy_above_hull_meV_per_atom": 11, "magnetic_order": "none"}, "notes_on_the_results": {"notes": ["The Born charges, as means over directions and each element's atoms, are 2.75 for Hg, 2.29 for Cd, 2.24 for Zn and −2.46 for Te.", "The lowest vibration at Γ, at 14 cm⁻¹, is too near zero to tell whether the crystal would distort.", "Spin–orbit coupling more than halves the gap in r²SCAN+rVV10, so these values, which leave it out, may be far off.", "The remaining notes are on the crystal's structure and ground state.", "In r²SCAN+rVV10, a gap as narrow as this crystal's is often half the real one, or less."]}, "run_times": {"this_property": ["r²SCAN+rVV10 finite-difference Γ-point phonons with their ground state (10 atoms, 128 k-points): 2.4 min on 16 vCPUs (AMD EPYC).", "r²SCAN DFPT permittivity and Born charges with their ground state (10 atoms, 128 k-points, further k-points of its own for the field's response): 52 s on 16 vCPUs (AMD EPYC).", "Together these used 52 vCPU-minutes."]}}